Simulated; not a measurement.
{"fragment": "SiF", "formula": "SiF", "covered_by": "O*, 15 in the cell, or 12.1 a nm²", "face": "tetragonal WSi₂(112)", "about": "Part of a network of reactions for the thermal atomic layer deposition of WSi2 on itself. The slab was cut from the crystal at rev-vdW-DF2's lattice (a = 3.226, c = 7.858 Å), and is 8.4 Å thick, with its lowest 57% of atoms held and Si outermost. In rev-vdW-DF2 it had the lowest surface energy of 19 endings of 9 low-index faces that aren't polar, each in its smallest cell, at chemical potentials midway between those of the film's equilibria with its two neighbouring solids. In rev-vdW-DF2's tests of this slab with Cl, CO and an adatom, a finer k-mesh than the energies' moved an energy of adsorption by up to 0.005 eV (0.3%), a wider cell (where the site was the same) by 0.04 eV (2.4%), and more held layers by 0.09 eV (5.5%), where the percentages are of those energies' mean size. Its outer atoms shift off their symmetric places, in patterns that lie within 0.02 eV a cell of one another. The film is taken to be this form of the crystal, though it may grow in another, or be amorphous.", "method": "Plane-wave PAW DFT in our DFT code. rev-vdW-DF2 made the structures and vibrations, from starts that learned potentials proposed, and r²SCAN+rVV10, optB88-vdW and RPBE are single points on those structures. optB88-vdW is close kin to rev-vdW-DF2, so their agreement shows little. RPBE has no dispersion, so it binds large fragments too weakly, to the slab and to each other. A star marks what is adsorbed. Energies are electronic, with no zero-point energy unless they say so. PET-MAD ran with D3 dispersion. The slab is W24Si60, with its lowest 48 atoms held, in a cell of 1.24 nm² by 25 Å, with a dipole correction. Its k-mesh is 2×2 shifted for structures and 3×3 for energies, which are extrapolated from a Gaussian smearing of 0.2 eV. Each energy had a search for lower electronic states. rev-vdW-DF2's also tested for a magnet, and the other methods have spin only where it found one. In a bond or a structure the slab's atoms are marked (s) and the layer's (l), and z is from the slab's highest atom under the layer alone. Atoms count as bonded within 1.22 times the sum of their covalent radii plus 0.1 Å, and hollows of different stacking aren't told apart. Wavenumbers are with the slab held still, so by the reduced mass the stretch of a bond to one of its atoms is too low, by up to about half where that atom is much the lighter. The layer is held still too, so the stretch of a heavy atom's bond to one of its light atoms can be several times too low. The layer's copies are spectators, and whatever the equation names is added to them. Every structure has that same count, which stay whole on the slab but are arranged anew, and its energy is taken against the layer alone, as its own search arranged it, which needn't be the lowest way. What is added can squeeze the spectators into the rest of a small cell, which can cost more than on a wide face at this coverage. Only a metal atom that is added, bare or in a complex, may bond to spectators, and not if one of its ligands is their like. Any other bond to one counts as another species, and so as another step. Whether such a layer would form, or last at a process's temperature, isn't tested here.", "the_layer_alone_in_rev-vdW-DF2": {"copies_by_their_bonds": {"O to 2 Si": 9, "O to 2 Si and 1 W": 6}, "copies_under_a_slab_atom": 3, "it_rebuilds_the_face": "It moves atoms of the slab by up to about 1.4 Å."}, "known_errors": ["Against 9 binding energies of H, O and small molecules on Ru, Rh and Ir, derived from measurements, the mean absolute error was 0.33 eV (29% of the mean size) in rev-vdW-DF2, 0.49 (43%) in r²SCAN+rVV10, 0.33 (29%) in optB88-vdW and 0.29 (25%) in RPBE. In rev-vdW-DF2, all of them were too strong. RPBE's error is mostly that of NH₃ and two alkanes, which it binds too weakly or not at all. In rev-vdW-DF2, 7 differences between them of over 0.2 eV (0.61 on average) were 25% off, and 100% had the right sign. So rev-vdW-DF2 missed our pass mark (0.2 eV and 25%, with differences under 50% off and 85% right in sign). Trends between faces are barely tested. No measured case had a halogen, a precursor or a large ligand, or was on Mo or a compound.", "That check is of clean faces. Among spectators only two values were checked, water's binding among O on Ru and CO's barrier to burning among O on Rh (with 0.44 of a layer, against the measured 0.5), and the mean absolute error was 0.18 eV (20% of the mean size) in rev-vdW-DF2, 0.33 (37%) in r²SCAN+rVV10, 0.18 (21%) in optB88-vdW and 0.27 (30%) in RPBE. These are too few for a pass.", "A lower arrangement may exist. A fragment that is no step's reactant has seldom had such a start.", "Of 161 random states and tops on covered faces, a search twice as long from another seed found one lower by over 0.1 eV for 29 (18%), by 1.12 eV at most, and only a higher one for 25. It found one for 1 of the 2 that had none.", "In 14 random cases with no spin in the narrower cells, VASP's r²SCAN+rVV10 gave the saddles' heights over their two ends within 0.008 eV of this program's on average (1.0% of their mean size), and 0.04 eV at worst."], "search": "The learned potential PET-MAD relaxed 124 starts, and then 64 changes to the lowest. Some were set aside, as it bonded to a spectator (62 starts); one of the slab's atoms left its site (10 starts); it broke up (5 starts). Another learned potential relaxed the lowest again. DFT relaxed 6 of the proposed structures. The given state is from one that was taken from the path of a step.", "reaction": "HF(g) + SiH4(g) → SiF* + 2.5 H2(g)", "its_energy_eV": {"covered": {"rev-vdW-DF2": -0.71, "r²SCAN+rVV10": -1.14, "optB88-vdW": -0.56, "RPBE": -0.21, "range": "0.93 eV, 142% of their mean size (0.58 eV without RPBE)", "signs": "agree"}, "clean": {"rev-vdW-DF2": -1.29, "r²SCAN+rVV10": -1.39, "optB88-vdW": -1.18, "RPBE": -0.86}}, "rise_from_the_clean_face_eV": {"rev-vdW-DF2": 0.58, "r²SCAN+rVV10": 0.26, "optB88-vdW": 0.62, "RPBE": 0.65, "range": "0.39 eV, 74% of their mean size (0.36 eV without RPBE)", "signs": "agree"}, "in_rev-vdW-DF2": {"bonded": "Si to 3 Si and 2 W", "bonded_on_the_clean_face": "Si to 4 Si and 1 W", "bonds_to_the_slab_Å": {"Si2–Si(s)": [2.36, 2.49, 2.88], "Si2–W(s)": [2.56, 2.73]}, "own_bonds_Å": {"F1–Si2": 1.62}, "bader_charge_e": -0.05, "bader_charges_e": {"F1": -0.86, "Si2": 0.81}, "work_function_eV": {"the_layer_alone": 5.66, "with_it": 5.92}, "wavenumbers_cm-1": "120 145 203 229 325 802", "to_the_nearest_spectators_Å": ["Si2–O(l) 3.34", "Si2–O(l) 3.57", "Si2–O(l) 3.65"], "structure_Å": "F1 0.00 0.00 1.15; Si2 0.16 0.20 -0.45; Si(s) -0.73 -0.88 -2.51; W(s) -1.64 1.44 -1.79; W(s) 1.67 -1.61 -1.83; Si(s) 2.37 0.76 -1.06; Si(s) 0.05 3.07 -0.48; O(l) -0.55 -2.86 0.67; O(l) -1.05 3.32 0.80; O(l) 3.74 0.71 0.04"}, "doubts": ["Some of these results are doubtful; see the notes after them."], "notes_on_the_results": {"doubts": ["SiF*, with the layer, moves an atom of the slab by about 1.72 Å, so it doesn't simply lie on the face as that was cut.", "In rev-vdW-DF2 3 of 6 starts of SiF* didn't stay as they were. The lowest of those moved an atom of the surface by 2.1 Å, 0.58 eV below the given state, which may be short-lived.", "SiF* on the clean face moves distant atoms of the slab by up to 0.41 Å, so its energy may include a change of the face itself."]}, "run_times": ["a search for a fragment's layers with the learned potential PET-MAD (113 atoms): 4,256 s on 16 vCPUs (AMD EPYC).", "anneals by molecular dynamics, and relaxations with a learned potential, and not DFT (99 atoms): 131 s on one shared H100.", "relaxations with a learned potential, and not DFT, 2 runs (99 to 101 atoms): 2 s each on one shared H100.", "rev-vdW-DF2 relaxation of a slab in our DFT code, 9 runs (99 to 101 atoms): 43 to 205 s each on 16 vCPUs (AMD EPYC, Intel Xeon).", "rev-vdW-DF2 single point on a slab in our DFT code, with a search for lower electronic states, 3 runs (99 to 101 atoms): 31 to 345 s each on 16 vCPUs (AMD EPYC, Intel Xeon).", "a search for a fragment's poses with the learned potential PET-MAD (86 atoms): 156 s on 16 vCPUs (AMD EPYC).", "a search for a fragment's poses among spectators with the learned potential PET-MAD (101 atoms): 1,108 s on 16 vCPUs (AMD EPYC).", "r²SCAN+rVV10 single point on a slab in our DFT code, with a search for lower electronic states, 2 runs (99 to 101 atoms): 160 to 184 s each on 16 vCPUs (AMD EPYC, Intel Xeon).", "optB88-vdW single point on a slab in our DFT code, with a search for lower electronic states, 2 runs (99 to 101 atoms): 53 to 92 s each on 16 vCPUs (AMD EPYC, Intel Xeon).", "RPBE single point on a slab in our DFT code, with a search for lower electronic states, 2 runs (99 to 101 atoms): 53 to 61 s each on 16 vCPUs (AMD EPYC, Intel Xeon).", "rev-vdW-DF2 force constants of an adsorbate by finite differences in our DFT code (101 atoms): 144 s on 16 vCPUs (AMD EPYC)."]}